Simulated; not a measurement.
{"formula": "Zr3Co8Pt", "space_group": "R3m", "property": "orbital make-up of the electronic states", "method": {"name": "r²SCAN, with Löwdin's projections of the states", "program": "our DFT code", "known_error": "In our tests on 61 crystals, our DFT code and VASP agreed within 0.05 eV on a centre and 1 point on a share nine times in ten, but another choice of orbitals often changes a share by 10 to 60% of itself, and typically moves a centre by 0.1 eV, or by 0.3 for an early metal's d and 0.7 for a metal's p."}, "notes": ["Our DFT code projects the states on free atoms' orbitals, made orthogonal by Löwdin's method, and our own script averages over energy, so counts and shares are approximate.", "A shell's centre is the mean energy of the middle 80% of its filled states, over all its element's atoms, and its marks are the means around their 10% and 90% points. Its count includes its share of the bonds, so a formally empty shell has one too.", "Energies are from the Fermi level, and states are counted down to −12 eV, or −17 for Zr 4d. A shell may have gaps between its marks, so its centre is a mean and needn't be a level. Weight in a distant band can pull a mark far out, and the centre too.", "Densities of states are of both spins, and are converged to about 5%, except beside narrow peaks and in dips. Those at the Fermi level are averaged over about 0.1 eV, so beside a steep edge they take in its tail.", "The rest of the states lies in shells that aren't named, such as most elements' outer s, or in no orbital, as between the atoms. Most metals' empty p shells aren't projected on, so their neighbours' counts and shares take in part of that weight.", "These states are calculated without spin–orbit coupling, which would split Pt 5d.", "The remaining notes are on the crystal's structure and ground state.", "r²SCAN puts the magnetic metals Cr, Fe and Co too low in energy beside many of their compounds, so one that has been made can seem unstable, most of all where that element is among its competing phases.", "r²SCAN can give a metal moments that are too large, or that the real one lacks, and can choose the wrong order."], "values": {"filled_shells": {"Zr 4d": {"electrons_per_atom": 3.2, "centre_eV": -2.74, "lower_mark_eV": -5.2, "upper_mark_eV": -0.6}, "Co 3d": {"electrons_per_atom": 7.8, "centre_eV": -2.64, "lower_mark_eV": -4.5, "upper_mark_eV": -0.9}, "Pt 5d": {"electrons_per_atom": 9.0, "centre_eV": -3.69, "lower_mark_eV": -5.2, "upper_mark_eV": -1.5}}, "states_at_the_fermi_level_per_eV_per_atom": 0.79, "mean_states_per_eV_per_atom_in_ranges_from_the_fermi_level": {"−1.5 to 0 eV": 0.89, "−0.3 to 0 eV": 0.87, "0 to 0.3 eV": 1.01, "0 to 1.5 eV": 1.04}, "shares_at_the_fermi_level_percent": {"Co 3d": 64, "Zr 4d": 21, "Pt 5d": 3, "the rest": 12}, "states_at_the_fermi_level_per_eV_per_atom_of_its_element": {"Zr 4d": 0.66, "Co 3d": 0.77, "Pt 5d": 0.29}}, "structure": {"cell": {"a": 4.87, "c": 23.78}, "sites": [["Zr", "3a", 0, 0, 0], ["Zr", "3a", 0, 0, 0.1301], ["Zr", "3a", 0, 0, 0.5155], ["Co", "3a", 0, 0, 0.3208], ["Co", "3a", 0, 0, 0.8186], ["Co", "9b", 0.1666, 0.8334, 0.4021], ["Co", "9b", 0.1707, 0.8293, 0.9025], ["Pt", "3a", 0, 0, 0.6347]], "relaxed_in": "r²SCAN", "starting_structure": "a calculated one from the Alexandria database"}, "ground_state": {"method": "r²SCAN", "program": "our DFT code", "energy_above_hull_meV_per_atom": 68, "magnetic_order": "ferromagnetic"}, "notes_on_the_results": {"notes": ["Within 1.5 eV of the Fermi level the density of states, per eV and atom and averaged over about 0.1 eV, is highest (1.34) at +0.60 eV. Within 1.5 eV of the Fermi level it is lowest (0.66) at −0.75 eV."]}, "run_times": {"this_property": ["Our DFT code, r²SCAN single point with density of states (12 atoms, 9×9×9 k-mesh, 16×16×16 k-mesh for the density of states, spin-polarised): 5.8 min on 16 vCPUs (Intel Xeon)."]}}